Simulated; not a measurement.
{"formula": "BaCdSbH", "space_group": "P4/nmm", "property": "a calculation that gave no result", "of": {"calculation": "an absorption spectrum with spin–orbit coupling", "settings": {"gap": "HSE06", "wavelength": 589, "thickness": 500}}, "method": {"name": "an absorption spectrum with spin–orbit coupling, for the crystal as relaxed in r²SCAN+rVV10", "program": "dft"}, "notes": ["The remaining notes are on the crystal's structure and ground state.", "The ground state's two gaps alone don't show whether spin–orbit coupling has inverted the bands.", "With spin–orbit coupling a gap in r²SCAN+rVV10 is usually too narrow, unless the bands are inverted, so it needn't be nearer the real one than the gap without."], "caution": "The crystal's structure or ground state is in some doubt; see the notes after the results.", "structure": {"origin_choice": 2, "cell": {"a": 4.66, "c": 9.205}, "sites": [["Ba", "2c", 0.25, 0.25, 0.3601], ["Cd", "2a", 0.75, 0.25, 0], ["Sb", "2c", 0.25, 0.25, 0.8052], ["H", "2b", 0.75, 0.25, 0.5]], "relaxed_in": "r²SCAN+rVV10", "starting_structure": "a calculated one, made by putting other elements into a structure from the Materials Project or the Crystallography Open Database and relaxing it with the learned potential PET-OMat"}, "ground_state": {"method": "r²SCAN+rVV10", "program": "dft", "energy_above_hull_meV_per_atom": 45, "magnetic_order": "none"}, "notes_on_the_results": {"notes": ["With spin–orbit coupling r²SCAN's bands have no gap, against 0.12 eV without it, and a metal's spectrum with the coupling hasn't been set up here.", "The remaining notes are on the crystal's structure and ground state.", "The crystal lies 45 meV per atom above another structure of this formula, one from our own calculations in space group P3m1.", "In r²SCAN+rVV10, a gap as narrow as this crystal's is often half the real one, or less."]}, "run_times": {"this_calculation": ["r²SCAN single point, 2 runs (8 atoms): 6 s (75 k-points) and 13 s (192 k-points) on 4 vCPUs (Intel Xeon).", "r²SCAN single point with band energies, 3 runs (8 atoms, 128 k-points): from 9 s (bands at 3 k-points) to 25 s (bands at 66 k-points) on 4 vCPUs (Intel Xeon), summing to 46 s.", "r²SCAN+SOC single point with band energies (8 atoms, 64 k-points, with a search for the band edges over many further k-points): 9 s on 16 vCPUs (AMD EPYC).", "Together these used 6.7 vCPU-minutes."]}}